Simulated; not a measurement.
{"formula": "Mg6Au2Al", "space_group": "Immm", "property": "optical response and colour of a metal", "method": {"name": "r²SCAN", "program": "dft", "known_error": "In our tests on 21 metals, its reflectance near 633 nm missed the measured one by 4 percentage points in the median, but by 19 to 28 in copper, TiN and AuAl₂, and in an earlier test by 38 in VN."}, "notes": ["The spectrum is that of independent particles, without local fields or spin–orbit coupling. The free electrons' damping isn't calculated, but taken as 0.1 eV. The transitions between bands are smeared by 0.1 eV, and their lifetimes, which would smooth peaks and dips, are left out.", "A reflectance is a flat surface's at normal incidence, and the colour is that of its mirror reflection in daylight. They and ε are means over polarisations. The film is free-standing and has that mean ε, and the sunlight is AM1.5G. The sphere is far smaller than the wavelength, and a value for a range is a mean over photon energy.", "r²SCAN puts the filled d bands of Au too high, so any transitions from them begin too low, in a true metal by some tenths of an eV.", "The lowest plasmon is taken as the first energy at which ε₁ rises through zero with an ε₂ under 2, or under 5 if that zero is sharp. The strongest peak of energy loss can lie far higher. Over 8 eV ε₁ often grazes zero, so the plasmon can be many eV wide, and another zero could have counted. Its energy hasn't been tested against measurement."], "values": {"unscreened_plasma_energy_of_free_electrons_eV": 4.21, "least_unscreened_plasma_energy_over_polarisations_eV": 3.42, "polarisation_of_plasmon_and_onset": "along a", "lowest_plasmon_eV": 10.27, "interband_onset_eV": null, "reflectance_percent": {"450 nm": 81, "550 nm": 82, "633 nm": 82, "650 nm": 81}, "permittivity_at_633_nm": {"ε1": -26, "ε2": 18}, "interband_ε2": {"0.5 eV": 176, "0.75 eV": 115, "1 eV": 84, "1.25 eV": 50, "1.5 eV": 33, "2 eV": 16, "3 eV": 5.4, "5 eV": 1.7}, "plasmonic_quality_−ε1/ε2_at_633_nm": 1.5, "colour_CIELAB": {"L*": 93, "a*": -1, "b*": 1, "C*": 1}, "sunlight_absorbed_by_an_opaque_piece_percent": 18, "daylight_through_a_10_nm_film_percent": 22, "width_of_hyperbolic_range_eV": 0.0, "absorption_of_a_small_sphere_in_water_um2_per_um3": {"400 to 700 nm": 9.8, "700 to 1350 nm": 2.0}, "mean_interband_ε2_from_800_to_2500_nm": 85}, "structure": {"cell": {"a": 8.441, "b": 8.65, "c": 10.174}, "sites": [["Mg", "8l", 0, 0.1924, 0.1533], ["Mg", "8m", 0.3068, 0, 0.2516], ["Mg", "8n", 0.3093, 0.3017, 0], ["Au", "4e", 0.1993, 0, 0], ["Au", "4i", 0, 0, 0.3576], ["Al", "2b", 0, 0.5, 0.5], ["Al", "2d", 0.5, 0, 0.5]], "relaxed_in": "r²SCAN", "starting_structure": "a guess, made by putting other elements into a known structure and scaling its cell"}, "ground_state": {"method": "r²SCAN", "program": "dft", "energy_above_hull_meV_per_atom": 67, "magnetic_order": "none"}, "notes_on_the_results": {"notes": ["The free electrons' plasma energy is 4.21 eV (4.7 along a, 3.4 along b and 4.4 along c). The plasmon is given for light polarised along a, where the crystal conducts best. With the transitions between bands, the lowest plasmon lies at 10.27 eV, where that polarisation's ε₁ rises through zero and ε₂, with the free electrons' part, is 0.73.", "For light polarised along a, the ε₂ of the transitions between bands is already over 1 at 0.3 eV, the lowest energy that is looked at, so no onset is given. A clear window, in which it stays under 1 just above the plasmon, is looked for only where the plasmon lies under 5 eV.", "At 633 nm, by axis, ε is −28 + 14i along a, −21 + 23i along b and −28 + 16i along c. Depending on the polarisation, it reflects 85% along a, 75% along b and 84% along c, a contrast of 10 points.", "The absorption of a small sphere of it in water has no strong, clear peak between 0.5 and 5 eV, but rises to 298 μm² per μm³ by 5 eV. The sphere's plasmon needs ε₁ near −3.5 and a small ε₂.", "From 0.3 eV, the lowest energy that is looked at, to 0.46 eV, ε₁ is negative for one polarisation and positive for another. But to count as hyperbolic it has to be larger in size than ε₂ in both, and no such range is 0.05 eV wide. Within that stretch it comes nearest at 0.36 eV, where ε is −64 + 239i along a, 35 + 203i along b and −32 + 214i along c."]}, "run_times": {"this_property": ["r²SCAN single point with independent-particle optics (18 atoms, 192 k-points, 48-point k-mesh for the optics, 210 bands, k·p interpolation between the k-points): 87 s on 16 vCPUs (Intel Xeon)."]}}